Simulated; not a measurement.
{"formula": "SnIrO4", "space_group": "Cmmm", "property": "plasma frequency and Fermi velocity", "method": {"name": "r²SCAN", "program": "The DFT code and BoltzTraP2 26.3.1", "known_error": "In our tests on 28 metals, its plasma frequencies missed the measured ones by 13% in the median and were mostly too high, most of all in the magnets Fe and FeSn, at 1.7 and 2.6 times the measured."}, "notes": ["BoltzTraP2 interpolated the bands from 2871 irreducible k-points. The sums over the Fermi surface are at 300 K, without spin–orbit coupling, averaged over magnetic domains. The plasma frequency is Drude's, unscreened. All electrons are taken to have one mean free path λ, which isn't calculated. Correlations that make electrons heavier are left out.", "These are the figures of the magnetic order that is given, and can change much with that order.", "The remaining notes are on the crystal's structure and ground state.", "Without a U, r²SCAN can turn an insulating oxide or halide with moments into a metal.", "The magnetic orders were compared without spin–orbit coupling, which is strong on Ir, and can change which is lowest.", "r²SCAN can give a metal moments that are too large, or that the real one lacks, and can choose the wrong order."], "caution": "Some of these results are doubtful; see the notes after them.", "values": {"plasma_frequency_eV": 0.98, "rms_fermi_velocity_1e5_m_per_s": 1.88, "resistivity_times_mean_free_path_1e-16_ohm_m2": 104, "lowest_plasma_frequency_eV": 0.6, "highest_plasma_frequency_eV": 1.46, "resistivity_times_mean_free_path_along_best_axis_1e-16_ohm_m2": 50.9, "resistivity_times_mean_free_path_along_worst_axis_1e-16_ohm_m2": 220}, "structure": {"cell": {"a": 6.562, "b": 6.565, "c": 3.196}, "sites": [["Sn", "2a", 0, 0, 0], ["Ir", "2c", 0.5, 0, 0.5], ["O", "4h", 0.1966, 0, 0.5], ["O", "4i", 0, 0.3161, 0]], "relaxed_in": "r²SCAN", "starting_structure": "a calculated one from the Open Quantum Materials Database"}, "ground_state": {"method": "r²SCAN", "program": "dft", "energy_above_hull_meV_per_atom": 94, "magnetic_order": "antiferromagnetic"}, "notes_on_the_results": {"notes": ["The plasma frequency is 1.46 eV along c, 0.61 along a and 0.60 along b, with a root mean square of 0.98. On their own k-mesh, these sums have 0.12 states per eV and atom at the Fermi level.", "The resistivity times λ is 50.9 × 10⁻¹⁶ Ω m² along c, 216 along a and 220 along b, with a harmonic mean of 104.", "A plasma frequency under 0.2 eV may be mostly the k-mesh's noise.", "In this method it has few carriers, whose number rests on a slight overlap of the bands, so these figures are only rough.", "The remaining notes are on the crystal's structure and ground state.", "The crystal's relaxation began in space group P2/m with 6 atoms in the primitive cell, and ended within 0.03 Å of the higher symmetry of space group Cmmm.", "Spin–orbit coupling takes the ground state's density of states at the Fermi level from 0.14 to 0.25 per eV per atom."]}, "run_times": {"this_property": ["r²SCAN single point with band energies, 9 runs (12 atoms, 640 k-points, spin-polarised): from 19 s (bands at 154 k-points) to 46 s (bands at 957 k-points) on 16 vCPUs (AMD EPYC), summing to 4.0 min.", "BoltzTraP2, band interpolation and Boltzmann transport, 4 runs (12 atoms, 6 bands): from 4 s (154 irreducible k-points) to 63 s (2,871 irreducible k-points) on 4 vCPUs (AMD EPYC), summing to 80 s.", "Together these used 69 vCPU-minutes."]}}